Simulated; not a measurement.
{"material": "amorphous Si₆₈Ca₁₆P₁₆ oxide", "family": "silicate glasses and oxynitrides", "design": {"base": "Si", "second": "P", "second_percent": 16, "third": "Ca", "third_percent": 16, "fourth": null, "fourth_percent": 0, "nitrogen": 0}, "nominal_atomic_percent": {"Ca": 5.48, "O": 65.75, "P": 5.48, "Si": 23.29}, "method": "One cell of this glass, which learned potentials quenched from the melt and DFT then relaxed. One cell's values scatter about the glass's. Springs kept the hot anions from pairing. So fast a quench leaves more disorder than a real glass has, and the composition may really crystallise or unmix. VASP then calculated the cells in r²SCAN+rVV10 at one k-point, without spin. A cell counts as relaxed if no force is over 0.15 eV/Å. A learned potential proposes how the ions follow a strain or a field, and directions in which it slides are pinned. That can leave one cell's modulus a fifth too high. The moduli are Voigt's averages, an upper bound. Neighbours are counted within 1.32 times the cation's usual distance to its three nearest anions, and their means are over the cations. The mean bond length averages each kind of bond's median. The formation energy is from the elements' crystals and molecules, whose runs had their own cutoff and k-meshes, with no correction. The electrons' responses are plain r²SCAN's. The spectrum is of independent electrons on a finer mesh, with the empty bands raised by HSE06's shift. Tauc's line is fitted where α is 30,000 to 200,000 per cm, and no gap is given where it ends well below the cells' lowest transitions. The index is at 633 nm, from ε∞ in a finite field, with that spectrum's dispersion.", "check_against_measurements": {"summary": "Against measurements on dense films and bulk glasses of oxides and oxynitrides, this method's mean error, and its root-mean-square error in a change, were: density 1% low and 5% (45 cases); Young's modulus 18% low and 21% (29 cases); index 1% high and 3% (34 cases); dielectric constant κ 3% low and 37% (76 cases); Tauc gap 13% low and 23% (31 cases, and 1 with no value). Over amorphous materials of all sorts, they were 1% high and 2% for 50 bond lengths, and 1% high and 13% for 53 coordination numbers. No formation energy or thermal conductivity was compared.", "properties": {"density": {"bar": "met", "least_change_taken_as_resolved": "12%"}, "Young's modulus": {"bar": "missed, with an error in a change of 21% (23% among films), against a bar of 11% and 64% for predicting no change", "least_change_taken_as_resolved": "26%"}, "refractive index": {"bar": "missed, with an error in a change of 4.1% among films, against a bar of 3.5% and 19% for predicting no change", "least_change_taken_as_resolved": "7%"}, "dielectric constant κ": {"bar": "missed, with an error in a change of 37% (45% among films), against a bar of 15% and 90% for predicting no change", "least_change_taken_as_resolved": "57%"}, "Tauc gap": {"bar": "missed, with an error in a change of 23%, against a bar of 9% and 39% for predicting no change", "least_change_taken_as_resolved": "26%"}, "mean bond length": {"bar": "missed, with an error in a change of 2.7% among films, against a bar of 2% and 22% for predicting no change", "least_change_taken_as_resolved": "4%"}, "mean coordination number": {"bar": "missed, with an error in a change of 13% (15% among films), against a bar of 10% and 69% for predicting no change", "least_change_taken_as_resolved": "17%"}}}, "atoms_in_the_cell": {"Ca": 5, "O": 66, "P": 6, "Si": 23}, "density_g_per_cm3": 2.472, "youngs_modulus_gpa": 66.366, "mean_coordination": 4.294, "mean_bond_length_angstrom": 1.776, "formation_energy_ev_per_atom": -2.892, "bulk_modulus_gpa": 35.337, "shear_modulus_gpa": 27.956, "failures": [], "structure_from_the_learned_potential": {"cubic_cell_side_angstrom": 11.176, "positions_angstrom": {"Ca": [[2.314, 2.556, 2.888], [3.888, 10.338, 4.216], [8.939, 5.307, 2.426], [8.503, 4.435, 10.148], [7.904, 1.429, 8.303]], "O": [[7.603, 10.468, 8.057], [1.439, 7.159, 11.119], [4.295, 2.522, 5.611], [8.025, 7.983, 9.544], [6.278, 8.163, 7.83], [10.754, 2.53, 10.706], [3.432, 6.483, 9.097], [4.989, 10.518, 7.974], [10.63, 5.599, 0.816], [4.42, 3.438, 2.721], [3.041, 11.014, 11.099], [10.79, 6.211, 9.361], [4.792, 5.144, 5.782], [10.926, 10.573, 3.717], [6.567, 4.869, 2.377], [2.136, 2.151, 10.495], [3.945, 6.606, 0.51], [5.776, 7.052, 9.967], [2.862, 0.422, 8.567], [9.447, 3.91, 4.08], [1.882, 8.774, 4.05], [0.711, 2.867, 8.412], [7.301, 5.855, 8.363], [2.226, 6.635, 2.454], [6.332, 7.149, 5.259], [6.393, 3.341, 4.342], [5.811, 0.845, 4.121], [7.253, 8.898, 3.444], [3.033, 9.122, 8.481], [11.016, 1.756, 3.969], [1.376, 7.365, 7.732], [6.857, 3.011, 9.603], [3.921, 7.434, 6.72], [6.741, 10.929, 1.937], [4.065, 7.377, 4.21], [4.798, 4.526, 10.348], [0.556, 3.164, 1.721], [9.889, 8.329, 0.1], [2.933, 8.89, 1.368], [0.658, 10.095, 0.919], [9.422, 3.402, 8.325], [9.228, 10.006, 1.904], [9.916, 7.282, 7.151], [2.601, 0.109, 2.519], [10.88, 8.54, 5.321], [3.088, 10.492, 6.309], [10.972, 8.257, 2.584], [8.141, 6.192, 0.329], [10.273, 1.145, 1.592], [0.977, 3.919, 4.571], [6.627, 2.352, 2.12], [10.694, 2.758, 6.264], [10.165, 1.033, 7.976], [8.457, 8.647, 5.782], [8.492, 0.837, 3.549], [6.713, 1.749, 6.515], [4.714, 3.57, 7.992], [1.334, 4.612, 10.357], [0.228, 5.261, 6.822], [9.407, 6.613, 4.645], [9.149, 3.344, 1.168], [4.611, 1.817, 9.986], [1.846, 6.296, 5.047], [2.569, 4.25, 6.64], [7.337, 8.626, 0.808], [6.122, 9.685, 5.774]], "P": [[6.888, 7.176, 8.867], [9.644, 7.643, 5.665], [10.481, 2.474, 7.767], [5.924, 3.621, 2.843], [3.464, 10.435, 7.749], [10.469, 2.644, 1.088]], "Si": [[5.309, 3.228, 9.478], [6.379, 9.789, 7.441], [0.953, 3.099, 10.001], [7.033, 8.57, 4.998], [7.643, 9.597, 2.02], [4.49, 6.089, 10.275], [2.477, 7.224, 3.915], [2.615, 7.33, 1.031], [3.21, 1.056, 10.067], [4.125, 3.858, 6.544], [5.866, 2.09, 5.275], [0.011, 6.496, 7.835], [10.538, 9.181, 1.289], [8.372, 7.684, 11.127], [1.399, 4.917, 5.773], [0.405, 5.906, 10.816], [4.803, 6.724, 5.545], [2.948, 7.543, 8.002], [0.268, 9.08, 3.902], [10.645, 3.166, 4.689], [10.088, 0.701, 3.174], [2.274, 10.385, 1.218], [6.975, 1.002, 2.937]]}}, "structure_relaxed_by_dft": {"cubic_cell_side_angstrom": 11.195, "positions_angstrom": {"Ca": [[2.334, 2.544, 2.943], [3.884, 10.342, 4.203], [8.931, 5.3, 2.448], [8.557, 4.452, 10.227], [7.885, 1.429, 8.38]], "O": [[7.611, 10.482, 8.167], [1.394, 7.156, 11.143], [4.326, 2.526, 5.649], [8.021, 7.975, 9.584], [6.307, 8.177, 7.847], [10.789, 2.565, 10.759], [3.411, 6.511, 9.088], [4.994, 10.509, 8.028], [10.569, 5.515, 0.68], [4.436, 3.447, 2.833], [3.056, 11.049, 11.108], [10.821, 6.245, 9.316], [4.831, 5.162, 5.743], [10.933, 10.573, 3.722], [6.572, 4.886, 2.489], [2.139, 2.154, 10.477], [3.92, 6.626, 0.483], [5.766, 7.05, 9.958], [2.872, 0.411, 8.565], [9.542, 3.96, 4.094], [1.888, 8.775, 4.05], [0.681, 2.854, 8.416], [7.315, 5.866, 8.37], [2.218, 6.643, 2.442], [6.346, 7.219, 5.25], [6.446, 3.29, 4.401], [5.824, 0.825, 4.13], [7.259, 9.005, 3.467], [3.011, 9.136, 8.45], [11.027, 1.736, 4.006], [1.379, 7.366, 7.658], [6.883, 3.045, 9.676], [3.941, 7.442, 6.705], [6.764, 10.988, 1.902], [4.072, 7.396, 4.193], [4.76, 4.538, 10.354], [0.579, 3.171, 1.758], [9.885, 8.325, 0.113], [2.906, 8.904, 1.344], [0.654, 10.123, 0.886], [9.428, 3.416, 8.376], [9.252, 10.044, 1.895], [9.916, 7.251, 7.095], [2.591, 0.098, 2.515], [10.899, 8.491, 5.28], [3.145, 10.52, 6.303], [11.003, 8.277, 2.552], [8.096, 6.203, 0.366], [10.331, 1.15, 1.609], [1.037, 3.833, 4.652], [6.609, 2.378, 2.151], [10.635, 2.736, 6.298], [10.136, 1.042, 8.037], [8.492, 8.705, 5.785], [8.505, 0.848, 3.545], [6.707, 1.647, 6.562], [4.817, 3.626, 7.986], [1.345, 4.629, 10.306], [0.244, 5.237, 6.809], [9.316, 6.665, 4.596], [9.174, 3.317, 1.229], [4.616, 1.84, 9.955], [1.865, 6.261, 5.02], [2.635, 4.299, 6.693], [7.346, 8.654, 0.829], [6.156, 9.74, 5.831]], "P": [[6.895, 7.179, 8.882], [9.629, 7.655, 5.629], [10.458, 2.474, 7.8], [5.938, 3.627, 2.926], [3.483, 10.447, 7.75], [10.511, 2.658, 1.125]], "Si": [[5.335, 3.26, 9.496], [6.404, 9.815, 7.498], [0.953, 3.106, 9.999], [7.053, 8.644, 5.018], [7.66, 9.65, 2.018], [4.467, 6.107, 10.265], [2.482, 7.223, 3.906], [2.589, 7.341, 1.016], [3.223, 1.061, 10.057], [4.188, 3.89, 6.55], [5.884, 2.04, 5.317], [0.012, 6.502, 7.785], [10.553, 9.209, 1.268], [8.364, 7.69, 11.169], [1.45, 4.901, 5.796], [0.387, 5.903, 10.77], [4.83, 6.748, 5.521], [2.943, 7.558, 7.97], [0.272, 9.082, 3.885], [10.686, 3.151, 4.729], [10.105, 0.695, 3.183], [2.27, 10.41, 1.195], [6.984, 1.016, 2.941]]}}, "run_times": ["melt and quench on the learned potential PET-MAD-S 1.6 (with VASP's single points, to correct its pressure), 5 runs (98 to 102 atoms): 5,113 to 14,412 s each on 4 vCPUs (AMD EPYC).", "r²SCAN+rVV10 relaxation in VASP, 6 runs (98 to 102 atoms): 267 to 1,969 s each on 16 vCPUs (AMD EPYC, Intel Xeon).", "r²SCAN response to a field in VASP, 4 runs (98 to 102 atoms): 835 to 1,797 s each on 16 vCPUs (AMD EPYC, Intel Xeon).", "r²SCAN response to a field in VASP (again, by damped steps, as the Born charges had missed their sum rule), 3 runs (98 to 100 atoms): 1,190 to 2,607 s each on 16 vCPUs (AMD EPYC, Intel Xeon).", "r²SCAN+rVV10 force constants in VASP, 4 runs (98 to 102 atoms): 696 to 1,358 s each on 16 vCPUs (AMD EPYC, Intel Xeon).", "r²SCAN+rVV10 elastic constants in VASP, 6 runs (98 to 102 atoms): 919 to 2,211 s each on 16 vCPUs (AMD EPYC, Intel Xeon).", "HSE06 levels in VASP, 4 runs (98 to 102 atoms): 136 to 267 s each on 16 vCPUs (AMD EPYC, Intel Xeon).", "r²SCAN optical spectrum in VASP, 4 runs (98 to 102 atoms): 435 to 802 s each on 16 vCPUs (AMD EPYC, Intel Xeon).", "melt and quench on the learned potential PET-MAD-S 1.6 (100 atoms): 5,937 s on 4 vCPUs (AMD EPYC)."]}